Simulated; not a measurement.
{"formula": "ScCu2In", "space_group": "P6_3/mmc", "property": "plasma frequency and Fermi velocity", "method": {"name": "r²SCAN", "program": "The DFT code and BoltzTraP2 26.3.1", "known_error": "In our tests on 28 metals, its plasma frequencies missed the measured ones by 13% in the median and were mostly too high, most of all in the magnets Fe and FeSn, at 1.7 and 2.6 times the measured."}, "notes": ["BoltzTraP2 interpolated the bands from 135 irreducible k-points. The sums over the Fermi surface are at 300 K, without spin–orbit coupling. The plasma frequency is Drude's, unscreened. All electrons are taken to have one mean free path λ, which isn't calculated. Correlations that make electrons heavier are left out."], "caution": "The crystal's structure or ground state is in some doubt; see the notes after the results.", "values": {"plasma_frequency_eV": 4.23, "rms_fermi_velocity_1e5_m_per_s": 4.37, "resistivity_times_mean_free_path_1e-16_ohm_m2": 13.4, "lowest_plasma_frequency_eV": 3.7, "highest_plasma_frequency_eV": 4.47, "resistivity_times_mean_free_path_along_best_axis_1e-16_ohm_m2": 12.4, "resistivity_times_mean_free_path_along_worst_axis_1e-16_ohm_m2": 16.1}, "structure": {"cell": {"a": 4.396, "c": 8.016}, "sites": [["Sc", "2c", "1/3", "2/3", 0.25], ["Cu", "4f", "1/3", "2/3", 0.5943], ["In", "2a", 0, 0, 0]], "relaxed_in": "r²SCAN", "starting_structure": "a calculated one from the Open Quantum Materials Database"}, "ground_state": {"method": "r²SCAN", "program": "dft", "energy_above_hull_meV_per_atom": 40, "magnetic_order": "none"}, "notes_on_the_results": {"notes": ["The plasma frequency is 4.47 eV in the ab plane and 3.70 along c, with a root mean square of 4.23. On their own k-mesh, these sums have 0.60 states per eV and atom at the Fermi level.", "The resistivity times λ is 12.4 × 10⁻¹⁶ Ω m² in the ab plane and 16.1 along c, with a harmonic mean of 13.4.", "The remaining notes are on the crystal's structure and ground state.", "Another structure of this formula, a measured one (COD 1524629) in space group Fm-3m, lies 32 meV per atom below the crystal."]}, "run_times": {"this_property": ["r²SCAN single point with band energies, 2 runs (8 atoms, 405 k-points): 13 s (bands at 64 k-points) and 18 s (bands at 135 k-points) on 4 vCPUs (AMD EPYC).", "r²SCAN single point with band energies (8 atoms, 405 k-points, bands at 320 k-points): 10 s on 16 vCPUs (AMD EPYC).", "BoltzTraP2, band interpolation and Boltzmann transport, 2 runs (8 atoms, 6 bands): 7 s (135 irreducible k-points) and 8 s (64 irreducible k-points) on 4 vCPUs (AMD EPYC).", "Together these used 5.7 vCPU-minutes."]}}